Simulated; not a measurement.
{"formula": "SrZn2", "space_group": "Imma", "property": "phonon-limited electrical resistivity", "method": {"name": "Harmonic phonons and their coupling to the electrons by linear response in r²SCAN, without spin–orbit coupling, and then the Boltzmann equation, whose result our own script scales to the converged plasma energy", "program": "dft", "known_error": "In our tests it gave 0.35 to 1.6 times the measured resistivities of 37 compounds, and typically 0.85 times."}, "notes": ["The mesh of phonons stands for a supercell 12 Å wide. The electrons' smearing of 0.4 eV, with which the phonons were calculated, can hide a weak charge-density wave. For the sums over the Fermi surface, the phonons and their coupling were interpolated onto a much denser mesh.", "The resistivity that is given without an axis is the inverse of the conductivity's mean over directions, the mean free path is a mean too, and the plasma energy a root mean square.", "In our tests on 20 superconductors, λ in r²SCAN was typically 1.5 times the value inferred from experiment."], "caution": "Some of these results are doubtful; see the notes after them.", "values": {"resistivity_300K_microohm_cm": 47, "resistivity_by_axis_300K_microohm_cm": {"a": 43, "b": 52, "c": 48}, "resistivity_rise_300K_percent_per_K": 0.34, "resistivity_77K_microohm_cm": 9.8, "resistivity_of_8nm_wire_along_best_of_three_axes_300K_microohm_cm": 68, "current_weighted_mean_free_path_300K_nm": 5.1, "drude_lifetime_300K_fs": 7.5, "electronic_thermal_conductivity_by_wiedemann_franz_300K_W_per_m_K": 16, "plasma_energy_eV": 3.7, "plasma_energy_by_axis_eV": {"a": 4.0, "b": 3.4, "c": 3.8}, "root_mean_square_fermi_speed_1e6_m_per_s": 0.5, "states_of_both_spins_at_fermi_level_per_eV_per_atom": 0.5, "electron_phonon_coupling_lambda": 0.51, "transport_electron_phonon_coupling": 0.55, "phonon_energy_below_which_half_of_the_transport_coupling_lies_meV": 10, "phonon_energy_below_which_half_of_the_resistivity_at_77K_lies_meV": 9.5}, "structure": {"cell": {"a": 4.753, "b": 7.712, "c": 7.637}, "sites": [["Sr", "4e", 0, 0.25, 0.0548], ["Zn", "8h", 0, 0.0703, 0.6624]], "relaxed_in": "r²SCAN", "starting_structure": "a measured one from the Crystallography Open Database"}, "ground_state": {"method": "r²SCAN", "program": "dft", "energy_above_hull_meV_per_atom": 0, "magnetic_order": "none"}, "notes_on_the_results": {"notes": ["In μΩ cm, the resistivity is 1207 times the transport coupling, λ_tr, over the square of the plasma energy in eV, times 0.98 for how fully 300 K excites the phonons, and times 1.01 for the rest: the current favours the states that scatter least, and the bands change within kT of the Fermi level. The rise with temperature and the value at 77 K are by Ziman's formula, which at 77 K lay 10 to 80% above the full Boltzmann equation in our tests.", "The wire is a square one along a, the best of three directions at right angles, whose walls scatter every electron diffusely. Wires in other directions may differ: in our two tests on cubic metals, they gave up to 7% more in NiAl, and about twice as much in ReO₃.", "The mean free path isn't scaled to the converged plasma energy, and its convergence with the mesh for the Fermi surface wasn't checked. With an eighth of the points on the mesh for the Fermi surface, the resistivity comes out 5% higher, and changes by up to 6% along single directions, and the wire's differs by 3%. That is usually mostly the coarser mesh's own error, and no error bar. The full mesh's density of states is within 3% of the converged one. The phonons' own mesh wasn't refined. At q = (0, 0.5, 0.5) and q = (0.5, 0.5, 0) in the reciprocal axes of the cell that is given, where a distortion would double the primitive cell, the phonons are merely interpolated, so an instability there could be missed."]}, "run_times": {"this_property": ["r²SCAN single point, 2 runs (6 atoms): 6 s (75 k-points) and 12 s (720 k-points) on 4 vCPUs (AMD EPYC).", "r²SCAN relaxation (6 atoms, 288 k-points, 5 steps): 18 s on 4 vCPUs (AMD EPYC).", "r²SCAN DFPT electron–phonon coupling with its ground state, Boltzmann resistivity and Eliashberg equations (6 atoms, 432 k-points, 16-point q-mesh, 8,192-point fine k- and q-mesh): 53 min on 60 vCPUs (AMD EPYC).", "Together these used 53 vCPU-hours."]}}